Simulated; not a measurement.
{"formula": "Ca6Ag3Zn", "space_group": "P2_1/m", "property": "Bader charges", "method": {"name": "r²SCAN, with Bader's analysis of the density", "program": "our DFT code", "known_error": "In our tests on over 100 crystals, our DFT code's and VASP's mean charges of an element differed by 0.01 e in the median, and by about 0.3 e at most, in perchlorates, where our DFT code's match a calculation with all the electrons."}, "notes": ["Sites are numbered by element in the order of the structure's list, and are given only where an element's atoms differ by 0.05 e or more.", "A Bader charge is not an oxidation state: in a salt it's usually smaller, and in an alloy it also counts how the atoms share the space.", "Our own script averages the atoms' charges, and gives any maximum of the density on a bond between two like atoms of a non-metal or metalloid to those atoms.", "Electrons between the atoms, as in an electride, count as an atom's unless the density has a maximum there."], "structure": {"cell": {"a": 11.284, "b": 4.284, "c": 13.521, "beta": 111.19}, "sites": [["Ca", "2e", 0.0189, 0.25, 0.3841], ["Ca", "2e", 0.0737, 0.25, 0.9043], ["Ca", "2e", 0.3998, 0.25, 0.5733], ["Ca", "2e", 0.6586, 0.25, 0.9], ["Ca", "2e", 0.6608, 0.25, 0.2053], ["Ca", "2e", 0.7491, 0.25, 0.6738], ["Ag", "2e", 0.1518, 0.25, 0.1574], ["Ag", "2e", 0.411, 0.25, 0.9698], ["Ag", "2e", 0.8035, 0.25, 0.4641], ["Zn", "2e", 0.4181, 0.25, 0.282]], "relaxed_in": "r²SCAN", "starting_structure": "a calculated one from the Alexandria database"}, "values": {"mean_charges_e": {"Ca": 1.25, "Ag": -1.92, "Zn": -1.73}, "charges_of_unlike_sites_e": {"Ca1": 1.19, "Ca2": 1.26, "Ca3": 1.27, "Ca4": 1.33, "Ca5": 1.26, "Ca6": 1.2, "Ag1": -2.09, "Ag2": -1.54, "Ag3": -2.12}, "mean_basin_volumes_Å3": {"Ca": 19.0, "Ag": 49.4, "Zn": 42.6}}, "ground_state": {"method": "r²SCAN", "program": "our DFT code", "energy_above_hull_meV_per_atom": 72, "magnetic_order": "none"}, "run_times": {"this_property": ["Our DFT code, r²SCAN single point with Bader charges (20 atoms, 144 k-points): 45 s on 16 vCPUs (Intel Xeon)."]}}